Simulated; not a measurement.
{"formula": "V4Ga3Al2", "space_group": "C2/m", "property": "plasma frequency and Fermi velocity", "method": {"name": "r²SCAN", "program": "The DFT code and BoltzTraP2 26.3.1", "known_error": "In our tests on 28 metals, its plasma frequencies missed the measured ones by 13% in the median and were mostly too high, most of all in the magnets Fe and FeSn, at 1.7 and 2.6 times the measured."}, "notes": ["BoltzTraP2 interpolated the bands from 685 irreducible k-points. The sums over the Fermi surface are at 300 K, without spin–orbit coupling. The plasma frequency is Drude's, unscreened. All electrons are taken to have one mean free path λ, which isn't calculated. Correlations that make electrons heavier are left out.", "These are the figures of the magnetic order that is given, and can change much with that order.", "The remaining notes are on the crystal's structure and ground state.", "r²SCAN's large moments on V made several metals' volumes over 5% too large in our tests."], "caution": "The crystal's structure or ground state is in some doubt; see the notes after the results.", "values": {"plasma_frequency_eV": 2.2, "rms_fermi_velocity_1e5_m_per_s": 3.01, "resistivity_times_mean_free_path_1e-16_ohm_m2": 32.7, "lowest_plasma_frequency_eV": 1.17, "highest_plasma_frequency_eV": 2.96, "resistivity_times_mean_free_path_along_best_axis_1e-16_ohm_m2": 19.2, "resistivity_times_mean_free_path_along_worst_axis_1e-16_ohm_m2": 92.6}, "structure": {"cell": {"a": 9.19, "b": 3.433, "c": 8.661, "beta": 107.4}, "sites": [["V", "4i", 0.0006, 0, 0.6777], ["V", "4i", 0.3335, 0, 0.1154], ["Ga", "2a", 0, 0, 0], ["Ga", "4i", 0.341, 0, 0.4468], ["Al", "4i", 0.3325, 0, 0.7786]], "relaxed_in": "r²SCAN", "starting_structure": "a calculated one from the Alexandria database"}, "ground_state": {"method": "r²SCAN", "program": "dft", "energy_above_hull_meV_per_atom": 77, "magnetic_order": "antiferromagnetic"}, "notes_on_the_results": {"notes": ["The plasma frequency is 2.96 eV along b, 2.10 at 7° from a and 1.17 at 7° from the normal to the ab plane, with a root mean square of 2.20. On their own k-mesh, these sums have 0.30 states per eV and atom at the Fermi level.", "The resistivity times λ is 19.2 × 10⁻¹⁶ Ω m² along b, 34.5 at 9° from a and 92.6 at 9° from the normal to the ab plane, with a harmonic mean of 32.7.", "The remaining notes are on the crystal's structure and ground state.", "Only some starts reach its moments, and DFT often gives such a metal moments that the real one lacks, so this one's may not be real."]}, "run_times": {"this_property": ["r²SCAN single point with band energies, 6 runs (18 atoms, 480 k-points, spin-polarised): from 54 s (bands at 111 k-points) to 92 s (bands at 320 k-points) on 16 vCPUs (AMD EPYC), summing to 7.4 min.", "BoltzTraP2, band interpolation and Boltzmann transport, 3 runs (18 atoms, 14 bands): from 4 s (111 irreducible k-points) to 6 s (685 irreducible k-points) on 4 vCPUs (AMD EPYC), summing to 14 s.", "Together these used 2.0 vCPU-hours."]}}